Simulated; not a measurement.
{"material": "amorphous Ga₀.₅Ge₀.₅O₁.₅N₀.₁₇ on 4H-SiC", "family": "amorphous insulators on GaN and silicon carbide", "design": {"channel": "4H-SiC", "host": "Ge", "guest": "Ga", "share": 0.5, "nitrogen": 0.1}, "what": "one periodic stack of amorphous Ga₀.₅Ge₀.₅O₁.₅N₀.₁₇ and 4H-SiC(0001), with two interfaces", "formula": "Ga21C120Ge21H24N9O72Si120", "method": "Quenched from the melt with the learned potential PET-MAD, and partly relaxed in r²SCAN with the channel's inner planes held. The barriers use this stack's line-up, HSE06 edges for the channel, and dielectric-dependent PBE0 edges for the vibrating glass. The channel is two mirrored halves, whose backs are capped with hydrogen and face each other across a gap.", "check_against_measurements": {"summary": "Barriers for holes were compared with 18 photoemission values from three groups, mostly of simple oxides on GaN. A change of insulator within one group's values was 0.63 eV off, against 1.03 eV for predicting no change, but among the metal oxides alone it was hardly better than predicting no change. Barriers for electrons failed the same check (1.6 eV off, no better than no change), and oxynitrides, the interface's own dipole and the other properties are unchecked.", "properties": {"barrier for holes": {"bar": "missed, with an error in a change of 0.63 eV, where 0.5 was allowed and predicting no change gives 1.03", "least_change_taken_as_resolved": "0.65 eV"}}, "failed": {"barrier for electrons": "an error in a change of 1.63 eV, against a bar of 0.50 and 1.60 for predicting no change"}}, "caveats": ["By our own rule, a cell is partly crystallised if its cations' strongest Bragg peak is over half a perfect crystal's. Glassy ones have 0.15 to 0.4 of it, and some lie between.", "The hybrid's gaps of these glasses can miss those of real films by about 2 eV either way. Silica's is 9.9 eV against a measured 8.9 (Afanas'ev and Stesmans, 2000), and MgO's barriers on GaN are 2.3 eV for holes and 0.1 for electrons, against a measured 1.2 and 2.8 (Supardan and colleagues, 2019)."], "caution": "Some of these results are doubtful; see the notes after them.", "quench_ps": 14.4, "partly_crystallised": false, "strongest_bragg_peak_of_the_cations": 0.263, "barriers_ev": {"electrons": -0.89, "holes": 2.688}, "r2scan_gap_at_one_k_point_ev": 1.557, "largest_force_left_ev_angstrom": 0.088, "structure_from_learned_potential": {"lattice_angstrom": [[9.228, 5.328, 0.0], [-9.228, 5.328, 0.0], [0.0, 0.0, 46.463]], "sites_fractional": [["Si", 0.0024, 0.5022, 0.5892], ["Si", 0.1652, 0.8369, 0.5884], ["Si", 0.0015, 0.0065, 0.589], ["Si", 0.168, 0.3385, 0.5881], ["Si", 0.3349, 0.6723, 0.5891], ["Si", 0.3313, 0.1694, 0.5903], ["Si", 0.5019, 0.5047, 0.5942], ["Si", 0.668, 0.8383, 0.5906], ["Si", 0.4983, 0.0022, 0.5895], ["Si", 0.6727, 0.338, 0.5901], ["Si", 0.8359, 0.6729, 0.5904], ["Si", 0.8341, 0.1699, 0.5902], ["C", 0.1676, 0.6696, 0.5758], ["C", 0.3331, 0.0042, 0.5759], ["C", 0.1684, 0.1716, 0.5752], ["C", 0.3378, 0.506, 0.5769], ["C", 0.5009, 0.8369, 0.5761], ["C", 0.5023, 0.3379, 0.5789], ["C", 0.6663, 0.6689, 0.5775], ["C", 0.8332, 0.0034, 0.5766], ["C", 0.6663, 0.1682, 0.5765], ["C", 0.8367, 0.5055, 0.5763], ["C", 0.0003, 0.8383, 0.5759], ["C", 0.9996, 0.3351, 0.5751], ["Si", 0.1667, 0.6667, 0.5354], ["Si", 0.3334, 0.0011, 0.5356], ["Si", 0.1669, 0.1674, 0.5353], ["Si", 0.335, 0.5014, 0.536], ["Si", 0.5001, 0.8337, 0.5356], ["Si", 0.5004, 0.3348, 0.5368], ["Si", 0.6659, 0.6664, 0.5366], ["Si", 0.8331, 0.0006, 0.5359], ["Si", 0.6665, 0.1667, 0.5359], ["Si", 0.8339, 0.501, 0.5358], ["Si", 0.9997, 0.834, 0.5355], ["Si", 0.9996, 0.3332, 0.5353], ["C", 0.1667, 0.5, 0.5222], ["C", 0.3333, 0.8333, 0.5222], ["C", 0.1667, 1.0, 0.5222], ["C", 0.3333, 0.3333, 0.5222], ["C", 0.5, 0.6667, 0.5222], ["C", 0.5, 0.1667, 0.5222], ["C", 0.6667, 0.5, 0.5222], ["C", 0.8333, 0.8333, 0.5222], ["C", 0.6667, 1.0, 0.5222], ["C", 0.8333, 0.3333, 0.5222], ["C", 0.0, 0.6667, 0.5222], ["C", 0.0, 0.1667, 0.5222], ["Si", 0.1667, 0.5, 0.4814], ["Si", 0.3333, 0.8333, 0.4814], ["Si", 0.1667, 1.0, 0.4814], ["Si", 0.3333, 0.3333, 0.4814], ["Si", 0.5, 0.6667, 0.4814], ["Si", 0.5, 0.1667, 0.4814], ["Si", 0.6667, 0.5, 0.4814], ["Si", 0.8333, 0.8333, 0.4814], ["Si", 0.6667, 1.0, 0.4814], ["Si", 0.8333, 0.3333, 0.4814], ["Si", 0.0, 0.6667, 0.4814], ["Si", 0.0, 0.1667, 0.4814], ["C", 0.1667, 0.6667, 0.4678], ["C", 0.3333, 0.0, 0.4678], ["C", 0.1667, 0.1667, 0.4678], ["C", 0.3333, 0.5, 0.4678], ["C", 0.5, 0.8333, 0.4678], ["C", 0.5, 0.3333, 0.4678], ["C", 0.6667, 0.6667, 0.4678], ["C", 0.8333, 0.0, 0.4678], ["C", 0.6667, 0.1667, 0.4678], ["C", 0.8333, 0.5, 0.4678], ["C", 0.0, 0.8333, 0.4678], ["C", 0.0, 0.3333, 0.4678], ["Si", 0.1667, 0.6667, 0.4272], ["Si", 0.3333, 0.0, 0.4272], ["Si", 0.1667, 0.1667, 0.4272], ["Si", 0.3333, 0.5, 0.4272], ["Si", 0.5, 0.8333, 0.4272], ["Si", 0.5, 0.3333, 0.4272], ["Si", 0.6667, 0.6667, 0.4272], ["Si", 0.8333, 0.0, 0.4272], ["Si", 0.6667, 0.1667, 0.4272], ["Si", 0.8333, 0.5, 0.4272], ["Si", 0.0, 0.8333, 0.4272], ["Si", 0.0, 0.3333, 0.4272], ["C", 1.0, 0.5, 0.4138], ["C", 0.1667, 0.8333, 0.4138], ["C", 0.0, 0.0, 0.4138], ["C", 0.1667, 0.3333, 0.4138], ["C", 0.3333, 0.6667, 0.4138], ["C", 0.3333, 0.1667, 0.4138], ["C", 0.5, 0.5, 0.4138], ["C", 0.6667, 0.8333, 0.4138], ["C", 0.5, 1.0, 0.4138], ["C", 0.6667, 0.3333, 0.4138], ["C", 0.8333, 0.6667, 0.4138], ["C", 0.8333, 0.1667, 0.4138], ["Si", 1.0, 0.5, 0.373], ["Si", 0.1667, 0.8333, 0.373], ["Si", 0.0, 0.0, 0.373], ["Si", 0.1667, 0.3333, 0.373], ["Si", 0.3333, 0.6667, 0.373], ["Si", 0.3333, 0.1667, 0.373], ["Si", 0.5, 0.5, 0.373], ["Si", 0.6667, 0.8333, 0.373], ["Si", 0.5, 1.0, 0.373], ["Si", 0.6667, 0.3333, 0.373], ["Si", 0.8333, 0.6667, 0.373], ["Si", 0.8333, 0.1667, 0.373], ["C", 0.1667, 0.6667, 0.3595], ["C", 0.3333, 0.0, 0.3595], ["C", 0.1667, 0.1667, 0.3595], ["C", 0.3333, 0.5, 0.3595], ["C", 0.5, 0.8333, 0.3595], ["C", 0.5, 0.3333, 0.3595], ["C", 0.6667, 0.6667, 0.3595], ["C", 0.8333, 0.0, 0.3595], ["C", 0.6667, 0.1667, 0.3595], ["C", 0.8333, 0.5, 0.3595], ["C", 0.0, 0.8333, 0.3595], ["C", 0.0, 0.3333, 0.3595], ["H", 0.1667, 0.6667, 0.3364], ["H", 0.3333, 0.0, 0.3364], ["H", 0.1667, 0.1667, 0.3364], ["H", 0.3333, 0.5, 0.3364], ["H", 0.5, 0.8333, 0.3364], ["H", 0.5, 0.3333, 0.3364], ["H", 0.6667, 0.6667, 0.3364], ["H", 0.8333, 0.0, 0.3364], ["H", 0.6667, 0.1667, 0.3364], ["H", 0.8333, 0.5, 0.3364], ["H", 0.0, 0.8333, 0.3364], ["H", 0.0, 0.3333, 0.3364], ["Si", 0.0008, 0.4995, 0.9999], ["Si", 0.1637, 0.8318, 0.999], ["Si", 0.0052, 0.003, 0.9997], ["Si", 0.1675, 0.3337, 0.0007], ["Si", 0.3336, 0.6682, 0.0006], ["Si", 0.3326, 0.1653, 0.0016], ["Si", 0.4996, 0.5001, 0.0003], ["Si", 0.665, 0.8319, 0.9988], ["Si", 0.4993, 0.9976, 0.9993], ["Si", 0.6683, 0.336, 0.9977], ["Si", 0.8325, 0.6666, 0.0012], ["Si", 0.8358, 0.1672, 0.9996], ["C", 0.1668, 0.6672, 0.0133], ["C", 0.3321, 0.9971, 0.0134], ["C", 0.1669, 0.168, 0.0144], ["C", 0.3334, 0.5006, 0.014], ["C", 0.5009, 0.8332, 0.0136], ["C", 0.5019, 0.334, 0.0133], ["C", 0.6654, 0.6664, 0.0136], ["C", 0.8342, 0.9991, 0.0123], ["C", 0.6676, 0.1676, 0.0121], ["C", 0.8338, 0.4997, 0.0134], ["C", 0.9997, 0.8342, 0.0137], ["C", 0.0009, 0.3328, 0.0137], ["Si", 0.1667, 0.667, 0.0539], ["Si", 0.3331, 0.999, 0.0539], ["Si", 0.1664, 0.1669, 0.0545], ["Si", 0.3334, 0.5, 0.0544], ["Si", 0.5002, 0.8334, 0.054], ["Si", 0.501, 0.3337, 0.0539], ["Si", 0.6662, 0.6667, 0.0541], ["Si", 0.8334, 0.9996, 0.0536], ["Si", 0.6667, 0.1672, 0.0533], ["Si", 0.8331, 0.4995, 0.0539], ["Si", 0.0002, 0.8337, 0.0541], ["Si", 0.0, 0.3332, 0.0542], ["C", 0.1667, 0.5, 0.0676], ["C", 0.3333, 0.8333, 0.0676], ["C", 0.1667, 1.0, 0.0676], ["C", 0.3333, 0.3333, 0.0676], ["C", 0.5, 0.6667, 0.0676], ["C", 0.5, 0.1667, 0.0676], ["C", 0.6667, 0.5, 0.0676], ["C", 0.8333, 0.8333, 0.0676], ["C", 0.6667, 1.0, 0.0676], ["C", 0.8333, 0.3333, 0.0676], ["C", 0.0, 0.6667, 0.0676], ["C", 0.0, 0.1667, 0.0676], ["Si", 0.1667, 0.5, 0.1084], ["Si", 0.3333, 0.8333, 0.1084], ["Si", 0.1667, 1.0, 0.1084], ["Si", 0.3333, 0.3333, 0.1084], ["Si", 0.5, 0.6667, 0.1084], ["Si", 0.5, 0.1667, 0.1084], ["Si", 0.6667, 0.5, 0.1084], ["Si", 0.8333, 0.8333, 0.1084], ["Si", 0.6667, 1.0, 0.1084], ["Si", 0.8333, 0.3333, 0.1084], ["Si", 0.0, 0.6667, 0.1084], ["Si", 0.0, 0.1667, 0.1084], ["C", 0.1667, 0.6667, 0.122], ["C", 0.3333, 0.0, 0.122], ["C", 0.1667, 0.1667, 0.122], ["C", 0.3333, 0.5, 0.122], ["C", 0.5, 0.8333, 0.122], ["C", 0.5, 0.3333, 0.122], ["C", 0.6667, 0.6667, 0.122], ["C", 0.8333, 0.0, 0.122], ["C", 0.6667, 0.1667, 0.122], ["C", 0.8333, 0.5, 0.122], ["C", 0.0, 0.8333, 0.122], ["C", 0.0, 0.3333, 0.122], ["Si", 0.1667, 0.6667, 0.1626], ["Si", 0.3333, 0.0, 0.1626], ["Si", 0.1667, 0.1667, 0.1626], ["Si", 0.3333, 0.5, 0.1626], ["Si", 0.5, 0.8333, 0.1626], ["Si", 0.5, 0.3333, 0.1626], ["Si", 0.6667, 0.6667, 0.1626], ["Si", 0.8333, 0.0, 0.1626], ["Si", 0.6667, 0.1667, 0.1626], ["Si", 0.8333, 0.5, 0.1626], ["Si", 0.0, 0.8333, 0.1626], ["Si", 0.0, 0.3333, 0.1626], ["C", 1.0, 0.5, 0.176], ["C", 0.1667, 0.8333, 0.176], ["C", 0.0, 0.0, 0.176], ["C", 0.1667, 0.3333, 0.176], ["C", 0.3333, 0.6667, 0.176], ["C", 0.3333, 0.1667, 0.176], ["C", 0.5, 0.5, 0.176], ["C", 0.6667, 0.8333, 0.176], ["C", 0.5, 1.0, 0.176], ["C", 0.6667, 0.3333, 0.176], ["C", 0.8333, 0.6667, 0.176], ["C", 0.8333, 0.1667, 0.176], ["Si", 1.0, 0.5, 0.2168], ["Si", 0.1667, 0.8333, 0.2168], ["Si", 0.0, 0.0, 0.2168], ["Si", 0.1667, 0.3333, 0.2168], ["Si", 0.3333, 0.6667, 0.2168], ["Si", 0.3333, 0.1667, 0.2168], ["Si", 0.5, 0.5, 0.2168], ["Si", 0.6667, 0.8333, 0.2168], ["Si", 0.5, 1.0, 0.2168], ["Si", 0.6667, 0.3333, 0.2168], ["Si", 0.8333, 0.6667, 0.2168], ["Si", 0.8333, 0.1667, 0.2168], ["C", 0.1667, 0.6667, 0.2303], ["C", 0.3333, 0.0, 0.2303], ["C", 0.1667, 0.1667, 0.2303], ["C", 0.3333, 0.5, 0.2303], ["C", 0.5, 0.8333, 0.2303], ["C", 0.5, 0.3333, 0.2303], ["C", 0.6667, 0.6667, 0.2303], ["C", 0.8333, 0.0, 0.2303], ["C", 0.6667, 0.1667, 0.2303], ["C", 0.8333, 0.5, 0.2303], ["C", 0.0, 0.8333, 0.2303], ["C", 0.0, 0.3333, 0.2303], ["H", 0.1667, 0.6667, 0.2534], ["H", 0.3333, 0.0, 0.2534], ["H", 0.1667, 0.1667, 0.2534], ["H", 0.3333, 0.5, 0.2534], ["H", 0.5, 0.8333, 0.2534], ["H", 0.5, 0.3333, 0.2534], ["H", 0.6667, 0.6667, 0.2534], ["H", 0.8333, 0.0, 0.2534], ["H", 0.6667, 0.1667, 0.2534], ["H", 0.8333, 0.5, 0.2534], ["H", 0.0, 0.8333, 0.2534], ["H", 0.0, 0.3333, 0.2534], ["O", 0.6935, 0.6385, 0.6756], ["O", 0.7161, 0.4147, 0.7187], ["O", 0.1634, 0.8736, 0.8167], ["O", 0.0704, 0.4083, 0.7789], ["O", 0.8481, 0.1742, 0.9645], ["O", 0.8994, 0.451, 0.8605], ["Ga", 0.9593, 0.6267, 0.8809], ["O", 0.6021, 0.3017, 0.8896], ["O", 0.6597, 0.3324, 0.8278], ["O", 0.028, 0.0157, 0.9644], ["Ga", 0.9515, 0.9622, 0.8962], ["O", 0.6869, 0.1135, 0.8556], ["Ge", 0.4257, 0.1542, 0.8915], ["O", 0.1887, 0.7183, 0.7775], ["O", 0.054, 0.5752, 0.7293], ["Ga", 0.2138, 0.1375, 0.7556], ["Ga", 0.5221, 0.703, 0.6459], ["O", 0.6645, 0.8471, 0.6254], ["Ga", 0.9978, 0.7845, 0.9399], ["Ge", 0.8707, 0.1663, 0.9282], ["Ge", 0.4636, 0.62, 0.894], ["O", 0.9366, 0.5984, 0.6728], ["O", 0.5968, 0.596, 0.9088], ["O", 0.4249, 0.4467, 0.6946], ["Ge", 0.17, 0.9227, 0.854], ["N", 0.0091, 0.4907, 0.6264], ["O", 0.8769, 0.2282, 0.7368], ["O", 0.931, 0.7612, 0.7542], ["O", 0.911, 0.5578, 0.7998], ["Ga", 0.5725, 0.3678, 0.7468], ["O", 0.3544, 0.2416, 0.914], ["O", 0.999, 0.4932, 0.9653], ["O", 0.3107, 0.1673, 0.6255], ["O", 0.3019, 0.5098, 0.9131], ["O", 0.178, 0.3431, 0.9646], ["O", 0.0185, 0.9473, 0.8579], ["Ge", 0.3267, 0.5027, 0.9501], ["O", 0.1258, 0.9672, 0.9145], ["Ga", 0.5074, 0.9347, 0.9294], ["Ga", 0.8457, 0.4383, 0.9415], ["N", 0.3379, 0.1717, 0.9654], ["O", 0.1328, 0.0321, 0.724], ["O", 0.855, 0.7874, 0.8042], ["Ga", 0.6452, 0.1875, 0.8055], ["O", 0.3111, 0.8728, 0.6767], ["Ge", 0.1607, 0.1789, 0.6394], ["O", 0.3078, 0.5613, 0.7397], ["N", 0.6682, 0.3474, 0.9604], ["O", 0.3478, 0.7642, 0.8357], ["Ga", 0.8278, 0.8144, 0.8419], ["Ge", 0.6592, 0.943, 0.7915], ["O", 0.9333, 0.6061, 0.9188], ["Ga", 0.4591, 0.8923, 0.6991], ["Ge", 0.151, 0.5626, 0.7568], ["Ge", 0.3184, 0.8464, 0.6409], ["O", 0.1719, 0.4977, 0.679], ["O", 0.3812, 0.3299, 0.7568], ["Ga", 0.6867, 0.6929, 0.9425], ["O", 0.7042, 0.8637, 0.7632], ["Ga", 0.9113, 0.4906, 0.704], ["O", 0.62, 0.5702, 0.7615], ["N", 0.8294, 0.3128, 0.6812], ["Ga", 0.3211, 0.8528, 0.8043], ["Ge", 0.871, 0.7077, 0.662], ["O", 0.6342, 0.8292, 0.8223], ["Ga", 0.3379, 0.5527, 0.6991], ["Ge", 0.1917, 0.1018, 0.9412], ["Ge", 0.775, 0.7458, 0.7689], ["Ge", 0.0295, 0.0193, 0.695], ["Ga", 0.495, 0.3305, 0.9466], ["N", 0.4941, 0.5035, 0.9619], ["O", 0.4919, 0.8005, 0.8972], ["O", 0.4572, 0.5814, 0.857], ["Ge", 0.9599, 0.225, 0.7683], ["O", 0.1679, 0.8354, 0.6236], ["O", 0.4782, 0.7363, 0.6841], ["O", 0.4772, 0.1796, 0.7229], ["N", 0.4987, 0.52, 0.6317], ["O", 0.699, 0.347, 0.6248], ["O", 0.6048, 0.2403, 0.7697], ["Ga", 0.419, 0.513, 0.7649], ["O", 0.8578, 0.8126, 0.9213], ["O", 0.4964, 0.9853, 0.9649], ["O", 0.3328, 0.6581, 0.965], ["O", 0.4414, 0.9036, 0.7376], ["O", 0.828, 0.6706, 0.9658], ["O", 0.1423, 0.1819, 0.6759], ["O", 0.3294, 0.0892, 0.8584], ["O", 0.7772, 0.8916, 0.8718], ["O", 0.8018, 0.1346, 0.7945], ["O", 0.0107, 0.0263, 0.6238], ["O", 0.7019, 0.029, 0.9151], ["Ge", 0.817, 0.4982, 0.8311], ["O", 0.0021, 0.8787, 0.6724], ["Ga", 0.0236, 0.7479, 0.7874], ["O", 0.4784, 0.9873, 0.6247], ["Ge", 0.8439, 0.3398, 0.642], ["N", 0.5143, 0.9894, 0.7923], ["O", 0.8645, 0.3162, 0.9126], ["O", 0.0615, 0.1426, 0.774], ["O", 0.3003, 0.0369, 0.7706], ["O", 0.832, 0.1818, 0.6254], ["Ge", 0.5412, 0.4639, 0.666], ["Ga", 0.6503, 0.9562, 0.8768], ["Ga", 0.8235, 0.1483, 0.7004], ["O", 0.0052, 0.1424, 0.9126], ["O", 0.8592, 0.0033, 0.6984], ["O", 0.6586, 0.8237, 0.9637], ["O", 0.3884, 0.5885, 0.7966], ["N", 0.1713, 0.3417, 0.625], ["N", 0.3295, 0.6776, 0.6281], ["Ga", 0.7505, 0.2772, 0.8778], ["O", 0.1381, 0.7722, 0.8736], ["O", 0.6198, 0.0739, 0.6933], ["Ge", 0.4588, 0.0604, 0.754], ["O", 0.8458, 0.6864, 0.6248], ["Ge", 0.4461, 0.6807, 0.8286], ["Ge", 0.6226, 0.2486, 0.6954], ["Ge", 0.1701, 0.4965, 0.6418], ["O", 0.4234, 0.0039, 0.9053], ["O", 0.1495, 0.8279, 0.9641], ["O", 0.8227, 0.6387, 0.854], ["O", 0.5441, 0.3015, 0.6686]]}, "structure_after_r2scan": {"lattice_angstrom": [[9.228, 5.328, 0.0], [-9.228, 5.328, 0.0], [0.0, 0.0, 46.463]], "sites_fractional": [["Si", 0.0021, 0.4999, 0.5891], ["Si", 0.1652, 0.835, 0.5885], ["Si", 0.0011, 0.0038, 0.589], ["Si", 0.1669, 0.3352, 0.5881], ["Si", 0.3346, 0.6698, 0.5887], ["Si", 0.3318, 0.1671, 0.59], ["Si", 0.5021, 0.5015, 0.5938], ["Si", 0.668, 0.836, 0.5906], ["Si", 0.4983, 0.0003, 0.5895], ["Si", 0.6725, 0.336, 0.59], ["Si", 0.836, 0.6702, 0.5902], ["Si", 0.8335, 0.167, 0.5898], ["C", 0.1673, 0.6679, 0.5759], ["C", 0.3331, 0.0021, 0.576], ["C", 0.1682, 0.1692, 0.5752], ["C", 0.3371, 0.5033, 0.577], ["C", 0.501, 0.8351, 0.5762], ["C", 0.5025, 0.3354, 0.5787], ["C", 0.6666, 0.6669, 0.5777], ["C", 0.833, 0.0009, 0.5766], ["C", 0.666, 0.1664, 0.5765], ["C", 0.8364, 0.5034, 0.5763], ["C", 0.0002, 0.8361, 0.5761], ["C", 0.9994, 0.333, 0.5752], ["Si", 0.1666, 0.6664, 0.5354], ["Si", 0.3333, 0.0007, 0.5355], ["Si", 0.1668, 0.167, 0.5352], ["Si", 0.3349, 0.5011, 0.5359], ["Si", 0.5001, 0.8334, 0.5356], ["Si", 0.5006, 0.3343, 0.5366], ["Si", 0.666, 0.6661, 0.5365], ["Si", 0.833, 0.0001, 0.5358], ["Si", 0.6663, 0.1663, 0.5358], ["Si", 0.834, 0.5007, 0.5357], ["Si", 0.9998, 0.8338, 0.5356], ["Si", 0.9995, 0.3328, 0.5352], ["C", 0.1667, 0.5, 0.5222], ["C", 0.3333, 0.8333, 0.5222], ["C", 0.1667, 1.0, 0.5222], ["C", 0.3333, 0.3333, 0.5222], ["C", 0.5, 0.6667, 0.5222], ["C", 0.5, 0.1667, 0.5222], ["C", 0.6667, 0.5, 0.5222], ["C", 0.8333, 0.8333, 0.5222], ["C", 0.6667, 1.0, 0.5222], ["C", 0.8333, 0.3333, 0.5222], ["C", 0.0, 0.6667, 0.5222], ["C", 0.0, 0.1667, 0.5222], ["Si", 0.1667, 0.5, 0.4814], ["Si", 0.3333, 0.8333, 0.4814], ["Si", 0.1667, 1.0, 0.4814], ["Si", 0.3333, 0.3333, 0.4814], ["Si", 0.5, 0.6667, 0.4814], ["Si", 0.5, 0.1667, 0.4814], ["Si", 0.6667, 0.5, 0.4814], ["Si", 0.8333, 0.8333, 0.4814], ["Si", 0.6667, 1.0, 0.4814], ["Si", 0.8333, 0.3333, 0.4814], ["Si", 0.0, 0.6667, 0.4814], ["Si", 0.0, 0.1667, 0.4814], ["C", 0.1667, 0.6667, 0.4678], ["C", 0.3333, 0.0, 0.4678], ["C", 0.1667, 0.1667, 0.4678], ["C", 0.3333, 0.5, 0.4678], ["C", 0.5, 0.8333, 0.4678], ["C", 0.5, 0.3333, 0.4678], ["C", 0.6667, 0.6667, 0.4678], ["C", 0.8333, 0.0, 0.4678], ["C", 0.6667, 0.1667, 0.4678], ["C", 0.8333, 0.5, 0.4678], ["C", 0.0, 0.8333, 0.4678], ["C", 0.0, 0.3333, 0.4678], ["Si", 0.1667, 0.6667, 0.4272], ["Si", 0.3333, 0.0, 0.4272], ["Si", 0.1667, 0.1667, 0.4272], ["Si", 0.3333, 0.5, 0.4272], ["Si", 0.5, 0.8333, 0.4272], ["Si", 0.5, 0.3333, 0.4272], ["Si", 0.6667, 0.6667, 0.4272], ["Si", 0.8333, 0.0, 0.4272], ["Si", 0.6667, 0.1667, 0.4272], ["Si", 0.8333, 0.5, 0.4272], ["Si", 0.0, 0.8333, 0.4272], ["Si", 0.0, 0.3333, 0.4272], ["C", 1.0, 0.5, 0.4138], ["C", 0.1667, 0.8333, 0.4138], ["C", 0.0, 0.0, 0.4138], ["C", 0.1667, 0.3333, 0.4138], ["C", 0.3333, 0.6667, 0.4138], ["C", 0.3333, 0.1667, 0.4138], ["C", 0.5, 0.5, 0.4138], ["C", 0.6667, 0.8333, 0.4138], ["C", 0.5, 1.0, 0.4138], ["C", 0.6667, 0.3333, 0.4138], ["C", 0.8333, 0.6667, 0.4138], ["C", 0.8333, 0.1667, 0.4138], ["Si", 1.0, 0.5, 0.373], ["Si", 0.1667, 0.8333, 0.373], ["Si", 0.0, 0.0, 0.373], ["Si", 0.1667, 0.3333, 0.373], ["Si", 0.3333, 0.6667, 0.373], ["Si", 0.3333, 0.1667, 0.373], ["Si", 0.5, 0.5, 0.373], ["Si", 0.6667, 0.8333, 0.373], ["Si", 0.5, 1.0, 0.373], ["Si", 0.6667, 0.3333, 0.373], ["Si", 0.8333, 0.6667, 0.373], ["Si", 0.8333, 0.1667, 0.373], ["C", 0.1667, 0.6667, 0.3595], ["C", 0.3333, 0.0, 0.3595], ["C", 0.1667, 0.1667, 0.3595], ["C", 0.3333, 0.5, 0.3595], ["C", 0.5, 0.8333, 0.3595], ["C", 0.5, 0.3333, 0.3595], ["C", 0.6667, 0.6667, 0.3595], ["C", 0.8333, 0.0, 0.3595], ["C", 0.6667, 0.1667, 0.3595], ["C", 0.8333, 0.5, 0.3595], ["C", 0.0, 0.8333, 0.3595], ["C", 0.0, 0.3333, 0.3595], ["H", 0.1667, 0.6667, 0.3364], ["H", 0.3333, 0.0, 0.3364], ["H", 0.1667, 0.1667, 0.3364], ["H", 0.3333, 0.5, 0.3364], ["H", 0.5, 0.8333, 0.3364], ["H", 0.5, 0.3333, 0.3364], ["H", 0.6667, 0.6667, 0.3364], ["H", 0.8333, 0.0, 0.3364], ["H", 0.6667, 0.1667, 0.3364], ["H", 0.8333, 0.5, 0.3364], ["H", 0.0, 0.8333, 0.3364], ["H", 0.0, 0.3333, 0.3364], ["Si", 0.9989, 0.4975, 0.0001], ["Si", 0.1616, 0.8301, 0.999], ["Si", 0.0034, 0.0013, 0.9997], ["Si", 0.1652, 0.3318, 0.0011], ["Si", 0.3324, 0.667, 0.0005], ["Si", 0.3313, 0.1628, 0.002], ["Si", 0.4979, 0.4977, 0.0005], ["Si", 0.6636, 0.8298, 0.9989], ["Si", 0.4974, 0.9953, 0.9994], ["Si", 0.6661, 0.3332, 0.9981], ["Si", 0.8307, 0.6644, 0.0015], ["Si", 0.8339, 0.1649, 0.9998], ["C", 0.1655, 0.6658, 0.013], ["C", 0.3306, 0.9949, 0.0135], ["C", 0.1656, 0.1663, 0.0144], ["C", 0.3322, 0.4994, 0.0139], ["C", 0.4996, 0.8315, 0.0135], ["C", 0.5001, 0.3321, 0.0134], ["C", 0.6639, 0.6644, 0.0136], ["C", 0.8328, 0.9974, 0.0121], ["C", 0.6659, 0.1653, 0.0121], ["C", 0.8323, 0.4979, 0.0135], ["C", 0.9979, 0.8325, 0.0136], ["C", 0.9988, 0.3308, 0.0137], ["Si", 0.1665, 0.6669, 0.0539], ["Si", 0.3327, 0.9984, 0.054], ["Si", 0.166, 0.1665, 0.0546], ["Si", 0.3332, 0.4999, 0.0544], ["Si", 0.5, 0.833, 0.054], ["Si", 0.5007, 0.3334, 0.0541], ["Si", 0.6658, 0.6663, 0.0542], ["Si", 0.8331, 0.9992, 0.0536], ["Si", 0.6665, 0.1667, 0.0535], ["Si", 0.8329, 0.4991, 0.054], ["Si", 0.9999, 0.8334, 0.0541], ["Si", 0.9997, 0.3327, 0.0542], ["C", 0.1667, 0.5, 0.0676], ["C", 0.3333, 0.8333, 0.0676], ["C", 0.1667, 1.0, 0.0676], ["C", 0.3333, 0.3333, 0.0676], ["C", 0.5, 0.6667, 0.0676], ["C", 0.5, 0.1667, 0.0676], ["C", 0.6667, 0.5, 0.0676], ["C", 0.8333, 0.8333, 0.0676], ["C", 0.6667, 1.0, 0.0676], ["C", 0.8333, 0.3333, 0.0676], ["C", 0.0, 0.6667, 0.0676], ["C", 0.0, 0.1667, 0.0676], ["Si", 0.1667, 0.5, 0.1084], ["Si", 0.3333, 0.8333, 0.1084], ["Si", 0.1667, 1.0, 0.1084], ["Si", 0.3333, 0.3333, 0.1084], ["Si", 0.5, 0.6667, 0.1084], ["Si", 0.5, 0.1667, 0.1084], ["Si", 0.6667, 0.5, 0.1084], ["Si", 0.8333, 0.8333, 0.1084], ["Si", 0.6667, 1.0, 0.1084], ["Si", 0.8333, 0.3333, 0.1084], ["Si", 0.0, 0.6667, 0.1084], ["Si", 0.0, 0.1667, 0.1084], ["C", 0.1667, 0.6667, 0.122], ["C", 0.3333, 0.0, 0.122], ["C", 0.1667, 0.1667, 0.122], ["C", 0.3333, 0.5, 0.122], ["C", 0.5, 0.8333, 0.122], ["C", 0.5, 0.3333, 0.122], ["C", 0.6667, 0.6667, 0.122], ["C", 0.8333, 0.0, 0.122], ["C", 0.6667, 0.1667, 0.122], ["C", 0.8333, 0.5, 0.122], ["C", 0.0, 0.8333, 0.122], ["C", 0.0, 0.3333, 0.122], ["Si", 0.1667, 0.6667, 0.1626], ["Si", 0.3333, 0.0, 0.1626], ["Si", 0.1667, 0.1667, 0.1626], ["Si", 0.3333, 0.5, 0.1626], ["Si", 0.5, 0.8333, 0.1626], ["Si", 0.5, 0.3333, 0.1626], ["Si", 0.6667, 0.6667, 0.1626], ["Si", 0.8333, 0.0, 0.1626], ["Si", 0.6667, 0.1667, 0.1626], ["Si", 0.8333, 0.5, 0.1626], ["Si", 0.0, 0.8333, 0.1626], ["Si", 0.0, 0.3333, 0.1626], ["C", 1.0, 0.5, 0.176], ["C", 0.1667, 0.8333, 0.176], ["C", 0.0, 0.0, 0.176], ["C", 0.1667, 0.3333, 0.176], ["C", 0.3333, 0.6667, 0.176], ["C", 0.3333, 0.1667, 0.176], ["C", 0.5, 0.5, 0.176], ["C", 0.6667, 0.8333, 0.176], ["C", 0.5, 1.0, 0.176], ["C", 0.6667, 0.3333, 0.176], ["C", 0.8333, 0.6667, 0.176], ["C", 0.8333, 0.1667, 0.176], ["Si", 1.0, 0.5, 0.2168], ["Si", 0.1667, 0.8333, 0.2168], ["Si", 0.0, 0.0, 0.2168], ["Si", 0.1667, 0.3333, 0.2168], ["Si", 0.3333, 0.6667, 0.2168], ["Si", 0.3333, 0.1667, 0.2168], ["Si", 0.5, 0.5, 0.2168], ["Si", 0.6667, 0.8333, 0.2168], ["Si", 0.5, 1.0, 0.2168], ["Si", 0.6667, 0.3333, 0.2168], ["Si", 0.8333, 0.6667, 0.2168], ["Si", 0.8333, 0.1667, 0.2168], ["C", 0.1667, 0.6667, 0.2303], ["C", 0.3333, 0.0, 0.2303], ["C", 0.1667, 0.1667, 0.2303], ["C", 0.3333, 0.5, 0.2303], ["C", 0.5, 0.8333, 0.2303], ["C", 0.5, 0.3333, 0.2303], ["C", 0.6667, 0.6667, 0.2303], ["C", 0.8333, 0.0, 0.2303], ["C", 0.6667, 0.1667, 0.2303], ["C", 0.8333, 0.5, 0.2303], ["C", 0.0, 0.8333, 0.2303], ["C", 0.0, 0.3333, 0.2303], ["H", 0.1667, 0.6667, 0.2534], ["H", 0.3333, 0.0, 0.2534], ["H", 0.1667, 0.1667, 0.2534], ["H", 0.3333, 0.5, 0.2534], ["H", 0.5, 0.8333, 0.2534], ["H", 0.5, 0.3333, 0.2534], ["H", 0.6667, 0.6667, 0.2534], ["H", 0.8333, 0.0, 0.2534], ["H", 0.6667, 0.1667, 0.2534], ["H", 0.8333, 0.5, 0.2534], ["H", 0.0, 0.8333, 0.2534], ["H", 0.0, 0.3333, 0.2534], ["O", 0.6993, 0.6223, 0.6765], ["O", 0.714, 0.3996, 0.7183], ["O", 0.1521, 0.8586, 0.8156], ["O", 0.0693, 0.389, 0.7788], ["O", 0.8451, 0.1717, 0.9645], ["O", 0.8872, 0.433, 0.8609], ["Ga", 0.9491, 0.6088, 0.8811], ["O", 0.5882, 0.2816, 0.8892], ["O", 0.649, 0.3135, 0.8273], ["O", 0.0261, 0.0131, 0.9641], ["Ga", 0.9421, 0.9489, 0.8962], ["O", 0.6792, 0.0981, 0.856], ["Ge", 0.4114, 0.1356, 0.8914], ["O", 0.182, 0.6988, 0.7774], ["O", 0.045, 0.5557, 0.7303], ["Ga", 0.2107, 0.1175, 0.756], ["Ga", 0.5174, 0.6948, 0.6449], ["O", 0.6626, 0.8411, 0.6256], ["Ga", 0.9882, 0.7716, 0.9401], ["Ge", 0.8575, 0.1517, 0.9284], ["Ge", 0.4529, 0.6077, 0.8938], ["O", 0.9443, 0.5911, 0.6731], ["O", 0.5889, 0.5879, 0.9084], ["O", 0.4299, 0.4376, 0.695], ["Ge", 0.158, 0.903, 0.8534], ["N", 0.0092, 0.4865, 0.6266], ["O", 0.8785, 0.2101, 0.7362], ["O", 0.9241, 0.741, 0.7551], ["O", 0.9037, 0.5362, 0.8008], ["Ga", 0.5682, 0.3524, 0.7458], ["O", 0.3433, 0.2249, 0.914], ["O", 0.9966, 0.492, 0.9654], ["O", 0.3126, 0.1648, 0.6253], ["O", 0.2928, 0.5, 0.9133], ["O", 0.1748, 0.3417, 0.9651], ["O", 0.0059, 0.9259, 0.8579], ["Ge", 0.3223, 0.4979, 0.9504], ["O", 0.1161, 0.9543, 0.9144], ["Ga", 0.4927, 0.9194, 0.9301], ["Ga", 0.8408, 0.4281, 0.9422], ["N", 0.3367, 0.1669, 0.9656], ["O", 0.1263, 0.0156, 0.7244], ["O", 0.839, 0.7619, 0.8049], ["Ga", 0.6442, 0.1745, 0.8046], ["O", 0.3135, 0.8649, 0.6767], ["Ge", 0.1628, 0.1745, 0.6392], ["O", 0.3035, 0.5438, 0.7396], ["N", 0.6637, 0.3443, 0.9606], ["O", 0.3408, 0.7578, 0.8332], ["Ga", 0.8147, 0.7946, 0.8424], ["Ge", 0.6546, 0.9271, 0.7907], ["O", 0.9247, 0.5944, 0.919], ["Ga", 0.4604, 0.8793, 0.6986], ["Ge", 0.1467, 0.5433, 0.7568], ["Ge", 0.3194, 0.843, 0.6405], ["O", 0.1723, 0.4869, 0.6791], ["O", 0.376, 0.3103, 0.7568], ["Ga", 0.6771, 0.6816, 0.9431], ["O", 0.7008, 0.8472, 0.7627], ["Ga", 0.9089, 0.4778, 0.7036], ["O", 0.6128, 0.5523, 0.761], ["N", 0.8271, 0.3017, 0.6806], ["Ga", 0.315, 0.8491, 0.8017], ["Ge", 0.8746, 0.6963, 0.6617], ["O", 0.6237, 0.8123, 0.8214], ["Ga", 0.3386, 0.5395, 0.6988], ["Ge", 0.1903, 0.0835, 0.942], ["Ge", 0.7675, 0.7264, 0.7693], ["Ge", 0.0316, 0.0084, 0.6943], ["Ga", 0.4905, 0.3244, 0.9464], ["N", 0.4906, 0.4988, 0.9617], ["O", 0.4804, 0.7876, 0.8972], ["O", 0.4419, 0.5702, 0.8567], ["Ge", 0.9588, 0.2059, 0.7681], ["O", 0.1681, 0.8322, 0.6238], ["O", 0.4784, 0.7237, 0.6841], ["O", 0.4754, 0.1649, 0.7224], ["N", 0.4982, 0.5133, 0.6319], ["O", 0.7001, 0.3452, 0.625], ["O", 0.6053, 0.2288, 0.769], ["Ga", 0.412, 0.493, 0.7649], ["O", 0.848, 0.8003, 0.9213], ["O", 0.4922, 0.9829, 0.9649], ["O", 0.3329, 0.6567, 0.9646], ["O", 0.4443, 0.89, 0.7372], ["O", 0.8234, 0.6653, 0.966], ["O", 0.1491, 0.172, 0.6761], ["O", 0.3169, 0.0693, 0.8581], ["O", 0.7655, 0.8757, 0.8715], ["O", 0.7996, 0.1177, 0.7939], ["O", 0.0115, 0.0227, 0.624], ["O", 0.6867, 0.0159, 0.9156], ["Ge", 0.8052, 0.4792, 0.8316], ["O", 0.0054, 0.867, 0.6723], ["Ga", 0.015, 0.7226, 0.7876], ["O", 0.4788, 0.985, 0.6249], ["Ge", 0.8437, 0.3336, 0.6414], ["N", 0.5136, 0.9777, 0.7911], ["O", 0.8524, 0.3028, 0.9129], ["O", 0.0593, 0.123, 0.7748], ["O", 0.3018, 0.018, 0.7705], ["O", 0.8313, 0.1761, 0.6252], ["Ge", 0.5434, 0.455, 0.6655], ["Ga", 0.6403, 0.9412, 0.8776], ["Ga", 0.8243, 0.1373, 0.6991], ["O", 0.9861, 0.128, 0.9107], ["O", 0.8617, 0.9939, 0.6967], ["O", 0.6555, 0.8185, 0.9637], ["O", 0.3799, 0.5647, 0.7969], ["N", 0.1708, 0.3366, 0.6253], ["N", 0.3287, 0.6734, 0.6282], ["Ga", 0.7392, 0.2599, 0.8784], ["O", 0.1267, 0.7512, 0.8722], ["O", 0.6206, 0.062, 0.6933], ["Ge", 0.4629, 0.0482, 0.7532], ["O", 0.8455, 0.6779, 0.6248], ["Ge", 0.4339, 0.6678, 0.8276], ["Ge", 0.6213, 0.2359, 0.6946], ["Ge", 0.17, 0.4919, 0.6417], ["O", 0.4047, 0.9848, 0.9062], ["O", 0.1459, 0.83, 0.9639], ["O", 0.8087, 0.6187, 0.8543], ["O", 0.5402, 0.2887, 0.6685]]}, "definitions": "The barrier for holes is the channel's valence edge less the insulator's, and that for electrons is the insulator's conduction edge less the channel's. By our own rule, the glass's valence edge passes over one filled level for every 20 anions, which in oxides usually puts it 0.2 to 0.7 eV under the highest, and with nitrogen can put it further. Its conduction edge passes over up to as many empty levels that are spread over fewer than ten atoms.", "notes_on_the_results": {"known_limit": "Against 12 measured cases on GaN and SiC, ten of this method's conduction edges were within about 0.8 eV, as often high as low. MgO's was about 3 eV too low, and that of an oxide of Al and Ti 1.5 eV too high. So a change in the barrier for electrons between insulators was no better than predicting none. "}, "run_times": ["r²SCAN and HSE06 on the channel's crystal (8 atoms): 8 s on 16 vCPUs (Intel Xeon).", "melt, quench and vibrations of the glass with PET-MAD, 6 runs (117 atoms): 1,190 to 2,198 s each on 4 vCPUs (AMD EPYC, Intel Xeon).", "r²SCAN relaxation of the glass in the DFT code, 6 runs (117 atoms): 355 to 1,028 s each on 16 vCPUs (Intel Xeon).", "levels of the glass in the DFT code, once with HSE06 and twice with dielectric-dependent PBE0, 6 runs (117 atoms): 495 to 1,225 s each on 16 vCPUs (Intel Xeon).", "melt and quench of the insulator on the channel with PET-MAD, 10 runs (291 atoms): 670 to 5,398 s each on 16 vCPUs (AMD EPYC, Intel Xeon).", "r²SCAN relaxation of the stack in the DFT code, 10 runs (387 atoms): 245 to 1,407 s each on 16 vCPUs (Intel Xeon)."]}